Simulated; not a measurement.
{"formula": "LaHf2Ir2", "space_group": "I4/mmm", "property": "optical response and colour of a metal", "method": {"name": "r²SCAN", "program": "dft", "known_error": "In our tests on 21 metals, its reflectance near 633 nm missed the measured one by 4 percentage points in the median, but by 19 to 28 in copper, TiN and AuAl₂, and in an earlier test by 38 in VN."}, "notes": ["The spectrum is that of independent particles, without local fields or spin–orbit coupling. The free electrons' damping isn't calculated, but taken as 0.1 eV. The transitions between bands are smeared by 0.1 eV, and their lifetimes, which would smooth peaks and dips, are left out.", "A reflectance is a flat surface's at normal incidence, and the colour is that of its mirror reflection in daylight. They and ε are means over polarisations. The film is free-standing and has that mean ε, and the sunlight is AM1.5G. The sphere is far smaller than the wavelength, and a value for a range is a mean over photon energy. The dip is the lowest clear local minimum from 390 to 750 nm, and its place is only rough.", "r²SCAN misplaces the f levels of La, so the transitions from or to them are unreliable.", "The lowest plasmon is taken as the first energy at which ε₁ rises through zero with an ε₂ under 2, or under 5 if that zero is sharp. The strongest peak of energy loss can lie far higher. Over 8 eV ε₁ often grazes zero, so the plasmon can be many eV wide, and another zero could have counted. Its energy hasn't been tested against measurement."], "structure": {"cell": {"a": 4.508, "c": 11.029}, "sites": [["La", "2a", 0, 0, 0], ["Hf", "4d", 0, 0.5, 0.25], ["Ir", "4e", 0, 0, 0.3803]], "relaxed_in": "r²SCAN", "starting_structure": "a calculated one from the Open Quantum Materials Database"}, "values": {"unscreened_plasma_energy_of_free_electrons_eV": 3.67, "least_unscreened_plasma_energy_over_polarisations_eV": 3.12, "polarisation_of_plasmon_and_onset": "across c", "lowest_plasmon_eV": 13.0, "interband_onset_eV": null, "reflectance_percent": {"450 nm": 43, "550 nm": 50, "633 nm": 54, "650 nm": 54}, "permittivity_at_633_nm": {"ε1": -0.3, "ε2": 23}, "dip_in_reflectance": {"wavelength_nm": 420, "reflectance_percent": 42}, "interband_ε2": {"0.5 eV": 53, "0.75 eV": 28, "1 eV": 23, "1.25 eV": 22, "1.5 eV": 23, "2 eV": 22, "3 eV": 12, "5 eV": 11}, "plasmonic_quality_−ε1/ε2_at_633_nm": 0.01, "colour_CIELAB": {"L*": 76, "a*": 2, "b*": 7, "C*": 8}, "sunlight_absorbed_by_an_opaque_piece_percent": 46, "daylight_through_a_10_nm_film_percent": 28, "width_of_hyperbolic_range_eV": 0.0, "absorption_of_a_small_sphere_in_water_um2_per_um3": {"400 to 700 nm": 15, "700 to 1350 nm": 6.0}, "mean_interband_ε2_from_800_to_2500_nm": 27}, "ground_state": {"method": "r²SCAN", "program": "dft", "energy_above_hull_meV_per_atom": 0, "magnetic_order": "none"}, "notes_on_the_results": {"notes": ["The free electrons' plasma energy is 3.67 eV (3.9 across c and 3.1 along c). The plasmon is given for light polarised across c, where the crystal conducts best. That polarisation's ε₁ first rises through zero at 1.31 eV, but with an ε₂ of 19 that is too damped to count as a plasmon. The lowest zero that is sharp, or has little loss, is the plasmon at 13.00 eV.", "Up to 8 eV, the mean ε₂ of the transitions between bands has local peaks of 15 at 3.3 eV and 12 at 5.3 eV. For light polarised across c, the ε₂ of the transitions between bands is already over 1 at 0.3 eV, the lowest energy that is looked at, so no onset is given. A clear window, in which it stays under 1 just above the plasmon, is looked for only where the plasmon lies under 5 eV.", "At 633 nm, by axis, ε is −0.20 + 16i across c and −0.49 + 37i along c. Depending on the polarisation, it reflects 50% across c and 63% along c, a contrast of 14 points by the unrounded values.", "The absorption of a small sphere of it in water has no strong, clear peak between 0.5 and 5 eV, but rises to 40 μm² per μm³ by 5 eV. The sphere's plasmon needs ε₁ near −3.5 and a small ε₂.", "From 2.06 eV to 2.94 eV, ε₁ is negative for one polarisation and positive for another, and that is the widest of several such stretches. But to count as hyperbolic it has to be larger in size than ε₂ in both, and no such range is 0.05 eV wide. Within that stretch it comes nearest at 2.47 eV, where ε is 3.8 + 10i across c and −5.4 + 15i along c."]}, "run_times": {"this_property": ["r²SCAN single point with independent-particle optics (5 atoms, 512 k-points, 115 bands, k·p interpolation between the k-points): 74 s on 4 vCPUs (AMD EPYC)."]}}